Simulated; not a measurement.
{"formula": "YScO2(O2)", "space_group": "Cm", "property": "point defect", "of": {"defect": "Sc vacancy"}, "method": {"name": "HSE06 supercell at one k-point, with the atoms held where r²SCAN left them after a search in PBEsol, and corrected for its size", "program": "VASP 6.6.1, with our DFT code for the band gap and the permittivities, and pydefect 0.10.1 for the correction", "known_error": "This sort of defect wasn't checked systematically, but donors' levels deeper than 0.1 eV were 0.3 eV from measured ones on average, and anion vacancies' 0.5 eV; it binds localised holes less deeply than our study in r²SCAN, by up to 2 eV in the widest gaps."}, "notes": ["Charges from +3 to −3 were calculated, in a supercell of 78 atoms whose images lie 9.8 Å apart. There, at one mean-value k-point, away from Γ, VASP relaxed 23 defect structures with PBEsol, and then, with r²SCAN, the best at each charge that the defect held. A relaxation stops, often at its first step in the second functional, once it is predicted to gain under 4 meV more in the first or 8 meV in the second, and that gain is counted. One that runs out of steps may have up to 50 meV left. The size correction (after Kumagai and Oba) uses a static permittivity of 11.9 to 13.9 by axis.", "The remaining notes are on the crystal's structure and ground state.", "The gap in r²SCAN is typically 20 to 30% too narrow, by our tests."], "caution": "Some of these results are doubtful; see the notes after them.", "values": {"stable_charges": null, "transition_levels": null}, "structure": {"cell": {"a": 6.687, "b": 3.558, "c": 5.945, "beta": 96.06}, "sites": [["Y", "2a", 0, 0, 0], ["Sc", "2a", 0.3608, 0, 0.4551], ["O", "2a", 0.038, 0, 0.3874], ["O", "2a", 0.3278, 0, 0.0969], ["O", "2a", 0.5855, 0, 0.7637], ["O", "2a", 0.7762, 0, 0.6639]], "relaxed_in": "r²SCAN", "starting_structure": "a calculated one from the Alexandria database"}, "ground_state": {"method": "r²SCAN", "program": "our DFT code", "energy_above_hull_meV_per_atom": 76, "magnetic_order": "none"}, "notes_on_the_results": {"notes": ["VASP then ran HSE06 on three of the defect's structures and on the perfect cell, with the atoms held. Those are the states that were stable in r²SCAN or might become so, and the hybrid hasn't tested any other charge. The valence-band top is the perfect cell's highest level, moved by r²SCAN's step from its k-point to the true top, and the gap of 5.4 eV is HSE06's by our DFT code.", "Its levels in HSE06 aren't settled, since not every run finished soundly.", "Counting from the valence-band top, the study from r²SCAN's energies, in the same gap, has (0/−1) not settled; (−1/−2) not settled; (−2/−3) at 2.21 eV. That study's energy at a charge of −2 isn't plain r²SCAN's, whose self-interaction tends to spread a carrier. The trapped hole's energy is taken from its orbital, as calculated in the same structure without that carrier. Not all of that study's levels are settled.", "These further numbers aren't settled. By HSE06's own states, at −2 and −3, (−2/−3) lies 1.84 eV above the valence-band top."]}, "run_times": {"this_property": ["Our DFT code, r²SCAN single point (6 atoms, 128 k-points): 7 s on 4 vCPUs (Intel Xeon 6975P-C).", "Our DFT code, HSE06 single point with band energies (6 atoms, 100 k-points, bands at 5 k-points): 29 s on 16 vCPUs (AMD EPYC).", "Our DFT code, r²SCAN single point with band energies (6 atoms, 288 k-points, bands at 4 k-points): 7 s on 4 vCPUs (AMD EPYC).", "Our DFT code, r²SCAN DFPT Γ-point phonons, permittivity and Born charges with their ground state (6 atoms, 128 k-points, further k-points of its own for the field's response): 10 s on 16 vCPUs (AMD EPYC).", "pydefect, finite-size charge corrections, 39 runs: 1 to 6 s each on 4 vCPUs, summing to 99 s.", "Its runs, timed or not, include those on the perfect crystal, and the semilocal search for the defect's structures."]}}